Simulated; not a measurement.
{"formula": "C6H5BKN3", "space_group": "P-1", "property": "band gap", "method": {"name": "HSE06, without phonons or spin–orbit coupling, but for the values that name the coupling", "program": "dft"}, "notes": ["HSE06's band edges were sought on its k-mesh, at points where the ground state's bands lie at or near their edges, and where its own levels pointed to a narrower gap. So a place that symmetry doesn't fix is usually taken from those bands, and is only rough.", "Coordinates of k are in the reciprocal axes of the conventional cell."], "structure": {"cell": {"a": 9.332, "b": 9.961, "c": 9.918, "alpha": 79.97, "beta": 68.27, "gamma": 82.68}, "sites": [["K", "2i", 0.0461, 0.1446, 0.3131], ["K", "2i", 0.3568, 0.5898, 0.622], ["B", "2i", 0.1325, 0.6433, 0.2489], ["B", "2i", 0.3646, 0.0579, 0.7524], ["C", "2i", 0.0283, 0.5169, 0.3089], ["C", "2i", 0.0468, 0.7699, 0.3309], ["C", "2i", 0.1731, 0.6794, 0.0706], ["C", "2i", 0.2335, 0.4634, 0.9541], ["C", "2i", 0.2523, 0.069, 0.9155], ["C", "2i", 0.277, 0.5689, 0.9928], ["C", "2i", 0.2846, 0.6023, 0.2869], ["C", "2i", 0.3052, 0.9468, 0.6931], ["C", "2i", 0.3568, 0.2025, 0.6583], ["C", "2i", 0.3766, 0.2361, 0.2412], ["C", "2i", 0.4372, 0.1239, 0.1782], ["C", "2i", 0.4555, 0.9858, 0.2585], ["N", "2i", -0.0088, 0.8647, 0.389], ["N", "2i", 0.0441, 0.5775, 0.6572], ["N", "2i", 0.1731, 0.0786, 0.0351], ["N", "2i", 0.2669, 0.8611, 0.6516], ["N", "2i", 0.358, 0.31, 0.5915], ["N", "2i", 0.3962, 0.5709, 0.3128], ["H", "2i", 0.064, 0.6947, 0.0509], ["H", "2i", 0.1131, 0.4519, 0.9734], ["H", "2i", 0.228, 0.7766, 0.0331], ["H", "2i", 0.3173, 0.3845, 0.9029], ["H", "2i", 0.3337, 0.2333, 0.3595], ["H", "2i", 0.3672, 0.3341, 0.1766], ["H", "2i", 0.3995, 0.5733, 0.9717], ["H", "2i", 0.3838, 0.9815, 0.3747], ["H", "2i", 0.4193, 0.9076, 0.2148], ["H", "2i", 0.4797, 0.1324, 0.0591]], "relaxed_in": "r²SCAN+rVV10", "starting_structure": "a measured one from the Crystallography Open Database"}, "values": {"band_gap_eV": 5.84, "gap_type": "indirect", "valence_top_at": "zone-boundary point k = (0, 0, 0.5)", "conduction_bottom_at": "zone-boundary point k = (0.5, 0.5, 0)", "least_direct_gap_eV": 5.88, "least_direct_gap_at": "near k = (0.47, 0.38, −0.03)", "band_gap_with_spin_orbit_eV": 5.84}, "ground_state": {"method": "r²SCAN+rVV10", "program": "dft", "energy_above_hull_meV_per_atom": 319, "band_gap_eV": 4.86, "magnetic_order": "none"}, "notes_on_the_results": {"notes": ["Spin–orbit coupling doesn't change the gap in r²SCAN on this structure, and so is taken not to change HSE06's."], "on_the_method": {"known_error": "In our tests on crystals other than halides to which it gave 4 to 6 eV, HSE06 missed 14 measured band gaps by 0.4 eV on average, nearly always too narrow, and 28 edges of absorption by as much, either way."}}, "run_times": {"this_property": ["HSE06 single point with band energies (64 atoms, 8 k-points, bands at 5 k-points): 50 s on 32 vCPUs (AMD EPYC).", "r²SCAN single point, 2 runs (64 atoms): 10 s (12 k-points) and 28 s (48 k-points) on 16 vCPUs (AMD EPYC).", "r²SCAN single point with band energies, 3 runs (64 atoms, 12 k-points): from 19 s (bands at 30 k-points) to 37 s (bands at 69 k-points) on 16 vCPUs (AMD EPYC), summing to 82 s.", "r²SCAN+SOC single point with band energies (64 atoms, 12 k-points, with a search for the band edges over many further k-points): 57 s on 16 vCPUs (AMD EPYC).", "Together these used 74 vCPU-minutes.", "Of these, the runs added for a study of the band edges with spin–orbit coupling (methods run: r²SCAN, r²SCAN+SOC) used 47 vCPU-minutes.", "A calculation may also rest on runs that weren't added for it."]}}